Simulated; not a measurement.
{"formula": "SrSO4", "space_group": "Pnma", "property": "relaxed structure and formation energy", "method": {"name": "r²SCAN", "program": "dft", "known_error": "On oxides and halides in our tests, it missed measured formation enthalpies by 0.07 eV per atom and volumes by 1% on average. Its competing phases and elements may have used any of our builds. Put on one zero, their energies agreed within 0.13 meV per atom in nine of ten, but about one magnetic run in fifty ended in another state."}, "notes": ["A learned potential took the relaxation's first steps, and DFT finished it. No distortion of lower symmetry was looked for, except any that an order of spins or orbitals brings, so the crystal may be unstable against one.", "The hull is built from a list of measured and predicted phases of these elements, in the same method. Most of those were relaxed by a learned potential and then loosely by DFT, which in a few left the potential's cell as it was.", "A label such as O1 counts that element's sites, in the structure's order.", "The formation energy is relative to fcc Sr (ferromagnetic in r²SCAN, unlike the real metal; the moments lower that metal by about 8 meV per Sr atom), orthorhombic S₈ and O₂ molecules.", "The gap in r²SCAN is typically 20 to 30% too narrow, by our tests."], "caution": "Some of these results are doubtful; see the notes after them.", "structure": {"cell": {"a": 8.361, "b": 5.353, "c": 6.883}, "sites": [["Sr", "4c", 0.1838, 0.25, 0.1572], ["S", "4c", 0.0629, 0.25, 0.6842], ["O", "4c", 0.1952, 0.25, 0.542], ["O", "4c", 0.4057, 0.25, 0.9095], ["O", "8d", 0.0781, 0.0249, 0.8104]], "relaxed_in": "r²SCAN", "before_relaxation": {"source": "a measured one from the Crystallography Open Database", "space_group": "Pnma", "cell": {"a": 8.355, "b": 5.346, "c": 6.867}, "sites": [["Sr", "4c", 0.1839, 0.25, 0.1582], ["S", "4c", 0.062, 0.25, 0.685], ["O", "4c", 0.1929, 0.25, 0.5418], ["O", "4c", 0.4048, 0.25, 0.9077], ["O", "8d", 0.0778, 0.0256, 0.8107]]}}, "values": {"formation_energy_eV_per_atom": -2.422, "energy_above_hull_meV_per_atom": 0, "cohesive_energy_eV_per_atom": 5.11, "band_gap_eV": 6.98, "gap_is_direct": false, "least_direct_gap_eV": 7.05, "density_g_per_cm3": 3.96, "volume_Å3_per_atom": 12.84, "magnetic_order": "none", "dimensions_of_bonding": 3, "is_polar": false, "nearest_neighbours_Å": {"S–O": 1.46, "Sr–O": 2.52}, "neighbours": {"Sr": "10 O at 2.52 to 2.97 Å [2 more O at 3.28 Å]", "S": "4 O (1 at 1.46, 1 at 1.48 and 2 at 1.49 Å)", "O1": "1 S at 1.48 Å and 3 Sr (1 at 2.65 and 2 at 2.97 Å)", "O2": "1 S at 1.46 Å and 1 Sr at 2.52 Å", "O3": "1 S at 1.49 Å and 3 Sr (1 at 2.65, 1 at 2.69 and 1 at 2.82 Å)"}, "lowest_mixture_of_other_formulas": [{"formula": "SrS2O7", "space_group": "P-1", "share_of_atoms": 0.833, "formation_energy_eV_per_atom": -1.922, "structure_is_by_analogy": true}, {"formula": "SrO", "space_group": "Fm-3m", "share_of_atoms": 0.167, "formation_energy_eV_per_atom": -2.976, "structure_is_from": "the Materials Project"}], "energy_above_that_mixture_meV_per_atom": -324}, "measured": ["Measured at an unlisted temperature: a = 8.355 Å, b = 5.346 Å and c = 6.867 Å (Jacobsen et al., The Canadian Mineralogist 36, 1053, 1998; COD 9004483). The relaxed volume is 0.4% larger. In the measured cell, the relaxed fractional coordinates put every atom within 0.02 Å of its measured place.", "The measured enthalpy of formation is −2.51 eV per atom, at 298 K, taken here to be of the form with space group Pnma (quoted by Wikipedia).", "The measured refractive index is 1.624, for visible light polarised along b (assessed by Fleischer et al., U.S. Geological Survey Bulletin 1627, 1984). In this crystal's measurements the axes have been renamed where needed, so that they should be the calculated cell's. The papers may name them otherwise.", "The measured quadrupole coupling of its S atoms is 1.31 MHz, for ³³S, by solid-state NMR (quoted by Gerothanassis and Kridvin, Molecules, 2024).", "The measured quadrupole coupling of its Sr atoms is 28.3 MHz, for ⁸⁷Sr, by solid-state NMR, on a powder (Faucher, thesis, 2016).", "The measured isotropic chemical shift of its S atoms is 330.4 ppm, relative to liquid CS₂, by solid-state NMR (quoted by Gerothanassis and Kridvin, Molecules, 2024).", "The measured asymmetry of the field gradient of its S atoms is 0.84 ± 0.1, by solid-state NMR (quoted by Gerothanassis and Kridvin, Molecules, 2024).", "The measured asymmetry of the field gradient of its Sr atoms is 0.7, by solid-state NMR, on a powder (Faucher, thesis, 2016).", "A measured enthalpy of formation is usually for about 298 K, and from the elements in their standard states. It includes zero-point motion and the heat that the compound and its elements take up from 0 K, which a calculated formation energy leaves out.", "Measured: density 3.96 g/cm³ (α, rhombic, 293 K).", "Measured: density 3.96 g/cm³ (288 to 298 K).", "Measured: formation enthalpy -345.3 kcal/mol, or -2.496 eV/atom (celestite, 298 K).", "Measured: formation enthalpy -345.3 kcal/mol (celestite, 298 K).", "Measured: volume 12.83 Å³/atom (diffraction).", "Measured: volume 12.78 Å³/atom (diffraction)."], "notes_on_the_results": {"notes": ["Through its 10 O, Sr shares edges with 8 Sr and 3 S, and corners with 2 Sr and 4 S. Through its 4 O, S shares edges with 3 Sr, and corners with 4 Sr.", "Another structure of this formula, one built by analogy with a form of SrSeO₄, in space group P2_1/c, lies 2 meV per atom below the crystal, which counts as a tie, and its volume is about 4% larger.", "The relaxed crystal is itself among the listed phases, one from the Materials Project, and the Materials Project or the COD lists a sample in its space group.", "No moments survive from a start with parallel spins.", "The band gap is indirect, from a point near k = (0, 0, 0.3) to Γ. At their nearest, the two edges' k-points lie 0.27 Å⁻¹ apart. The least direct gap lies at Γ. Here k is in the reciprocal axes of the conventional cell."]}, "run_times": {"relaxation_and_ground_state": ["r²SCAN single point, 2 runs (24 atoms): 20 s (36 k-points, spin-polarised) and 20 s (120 k-points) on 4 vCPUs (AMD EPYC).", "r²SCAN relaxation (24 atoms, 36 k-points, 6 steps): 7 s on 16 vCPUs (AMD EPYC).", "r²SCAN single point with band energies (24 atoms, 36 k-points, bands at 73 k-points): 14 s on 16 vCPUs (AMD EPYC).", "r²SCAN single point with band energies, 2 runs (24 atoms, 36 k-points): 13 s (bands at 10 k-points) and 17 s (bands at 21 k-points) on 4 vCPUs (AMD EPYC).", "Together these used 10 vCPU-minutes."]}}